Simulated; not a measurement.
{"formula": "CsPr2Ag3Te5", "space_group": "Cmcm", "property": "lattice thermal conductivity", "of": {"temperature_K": 300}, "method": {"name": "the phonons' Boltzmann equation with three-phonon, four-phonon and isotope scattering, and wave-like tunnelling between branches, on forces from r²SCAN+rVV10", "program": "Our DFT code, phono3py 4.13 and FourPhonon 1.3, with our own scripts for the force constants", "known_error": "In our test of r²SCAN near 300 K on 7 crystals with such strongly damped phonons, it was typically a factor of 1.4 from the measured value, and mostly too low."}, "notes": ["The conductivity is a mean over directions, for the perfect lattice as it is at 0 K, whether or not that survives to this temperature.", "The force constants were fitted to the forces in 64 randomly displaced supercells, with Born charges found by perturbation theory in our DFT code with r²SCAN.", "The strongest bonds set the cubic forces' share, which says little of a loosely held atom.", "The carriers' medians are weighted by the heat that each mode carries, and that of the free path needn't be the product of the other two. These medians follow whichever modes still carry the heat, so more scattering can raise them.", "Branches are counted from the lowest at each wavevector.", "The phonons' mesh has 234 wavevectors, and a listed mode's share of the heat is that of all its equivalent wavevectors together. The modes nearest Γ also stand for the longer waves that the mesh misses, so their shares, and those of the lowest frequencies, depend on the mesh.", "Tunnelling between branches is in the conductivity, and is left out of the shares of the heat and of the medians.", "The 4f levels of Pr, which scatter phonons and hold heat in a real crystal, are left out.", "An element's sites are numbered in the order in which the structure lists them.", "Wavevectors q are in the reciprocal axes of the conventional cell.", "Our tests of these vibrations against measurement had no crystal with a partly filled 4f shell in the core.", "The values leave out spin–orbit coupling.", "The remaining notes are on the crystal's structure and ground state.", "Pr is calculated as trivalent, with its 4f electrons held in the core, so their moment and levels are left out. Its PAW file is pslibrary's, regenerated with an added f projector that was set by agreement with VASP.", "r²SCAN+rVV10 puts Cu's and Ag's filled d levels too high, so such a compound's gap is typically 0.6 to 1.1 eV too narrow, and can close.", "With spin–orbit coupling a gap in r²SCAN+rVV10 is usually too narrow, so it needn't be nearer the real one than the gap without.", "The ground state's values with spin–orbit coupling are our DFT code's without it, plus the changes that VASP finds in r²SCAN, since our DFT code can't add it with our PAW files that hold 4f electrons in the core."], "caution": "Some of these results are doubtful; see the notes after them.", "structure": {"cell": {"a": 4.633, "b": 16.144, "c": 18.944}, "sites": [["Cs", "4c", 0, 0.0584, 0.25], ["Ag", "4c", 0, 0.3395, 0.25], ["Ag", "8f", 0, 0.4144, 0.5269], ["Pr", "8f", 0, 0.1909, 0.5934], ["Te", "4c", 0, 0.7442, 0.25], ["Te", "8f", 0, 0.17, 0.0732], ["Te", "8f", 0, 0.4419, 0.1212]], "relaxed_in": "r²SCAN+rVV10", "starting_structure": "a measured one from the Crystallography Open Database"}, "values": {"conductivity_W_per_m_K": 0.74, "conductivity_by_axis_W_per_m_K": {"a": 0.97, "b": 0.56, "c": 0.69}, "isotopically_pure_conductivity_W_per_m_K": 0.74, "conductivity_in_100_nm_grains_W_per_m_K": 0.58, "conductivity_by_axis_within_one_100_nm_grain_W_per_m_K": {"a": 0.77, "b": 0.42, "c": 0.56}, "frequency_below_which_heat_is_carried_in_100_nm_grains_cm-1": {"50%": 25, "90%": 65}, "percent_of_heat_by_the_lowest_three_branches_in_100_nm_grains": 56, "lattice_thermal_diffusivity_mm2_per_s": 0.59, "isochoric_heat_capacity_MJ_per_m3_K": 1.26, "heat_carriers": {"median_free_path_nm": 27, "median_speed_km_per_s": 1.4, "median_lifetime_ps": 15, "percent_of_heat_capacity_that_carries_half_the_heat": 0.49}, "frequency_below_which_heat_is_carried_cm-1": {"50%": 22, "90%": 56}, "percent_of_heat_by_frequency_cm-1": {"0 to 10": 8, "10 to 20": 37, "20 to 30": 30, "30 to 40": 9, "40 to 50": 4, "50 to 60": 3, "60 to 70": 3, "70 to 80": 1, "over 80": 5}, "percent_of_heat_by_branch": {"1": 27, "2": 20, "3": 17, "4": 6, "5": 11, "6": 1, "7 to 66": 18}, "modes_that_carry_the_most_heat": [{"branch": 3, "at": "q = (1/13, 0, 0)", "equivalent_wavevectors": 2, "frequency_cm-1": 18, "speed_km_per_s": 3.1, "lifetime_ps": 38, "percent_of_heat": 5.2}, {"branch": 1, "at": "q = (1/13, 1/3, 0)", "equivalent_wavevectors": 4, "frequency_cm-1": 12, "speed_km_per_s": 1.4, "lifetime_ps": 84, "percent_of_heat": 4.5}, {"branch": 3, "at": "q = (0, 1/3, 0)", "equivalent_wavevectors": 2, "frequency_cm-1": 19, "speed_km_per_s": 2.6, "lifetime_ps": 28, "percent_of_heat": 3.6}, {"branch": 1, "at": "q = (1/13, 1/3, 1/3)", "equivalent_wavevectors": 8, "frequency_cm-1": 15, "speed_km_per_s": 1.4, "lifetime_ps": 35, "percent_of_heat": 3.3}, {"branch": 5, "at": "q = (1/13, 0, 1/3)", "equivalent_wavevectors": 4, "frequency_cm-1": 24, "speed_km_per_s": 2.7, "lifetime_ps": 17, "percent_of_heat": 3.3}, {"branch": 2, "at": "q = (1/13, 0, 0)", "equivalent_wavevectors": 2, "frequency_cm-1": 9, "speed_km_per_s": 1.6, "lifetime_ps": 84, "percent_of_heat": 3.1}, {"branch": 1, "at": "q = (0, 0, 1/3)", "equivalent_wavevectors": 2, "frequency_cm-1": 9, "speed_km_per_s": 1.6, "lifetime_ps": 70, "percent_of_heat": 2.8}, {"branch": 5, "at": "q = (1/13, 1/3, 1/3)", "equivalent_wavevectors": 8, "frequency_cm-1": 30, "speed_km_per_s": 2.1, "lifetime_ps": 12, "percent_of_heat": 2.7}], "heat_capacity_weighted_anharmonic_linewidth_percent_of_frequency": 5.7, "cubic_forces_at_classical_thermal_displacements_percent_of_harmonic": 24, "four_phonon_percent_of_heat_carrying_phonons_scattering": 11, "tunnelling_percent_of_conductivity": 23}, "ground_state": {"method": "r²SCAN+rVV10", "program": "our DFT code", "energy_above_hull_meV_per_atom": 0, "magnetic_order_without_4f_moments": "none"}, "notes_on_the_results": {"notes": ["The conductivity would be 10% higher without four-phonon scattering, and 1% lower in the relaxation-time approximation.", "Our own correction for the longest sound waves, which phono3py's mesh samples poorly, gives 15% of the conductivity.", "The grains' walls are taken to scatter every phonon. The conductivity in grains includes 0.17 W/(m K) of tunnelling, which was calculated again with the walls' scattering added to the modes' widths. The values by axis within one grain include tunnelling.", "Tunnelling isn't calculated again for the mean values without four-phonon scattering and with one isotope of each element, but is held at 0.17 W/(m K).", "By the fitted force constants, the lowest optical mode at Γ is 24 cm⁻¹, moving the atoms mostly along a, with 46% of its kinetic energy on Te (26% on Te2 and 21% on Te3), 28% on Pr and 25% on Ag (25% on Ag2); and the lowest mode of the waves that double the cell, at q = (0, 0, 1/2), is 14 cm⁻¹, moving the atoms mostly along a, with 46% of its kinetic energy on Te (19% on Te2 and 19% on Te3), 24% on Ag (17% on Ag2) and 21% on Pr. Under 40 cm⁻¹ the fit can be off by tens of cm⁻¹, and can hide a weak instability. A mode can be low because its atoms are heavy, so these shares needn't show which atom is held most loosely.", "At 300 K its phonons are strongly damped. Heat then also shifts their frequencies, which is left out, and can change the value by a third or more.", "A separate calculation of its harmonic spectrum, by frozen waves, found no imaginary mode at its own wavevectors.", "The remaining notes are on the crystal's structure and ground state.", "The ground state's band edges weren't searched for again with spin–orbit coupling, so its gap with that may be too wide."]}, "run_times": {"this_property": ["Drawing of randomly displaced supercells: 2 s on 4 vCPUs (Intel Xeon).", "Our DFT code, r²SCAN+rVV10 single point, 68 runs: from 14 s (66 atoms, 4 k-points) to 2.7 min (110 atoms, 12 k-points) on 16 vCPUs, summing to 44 min.", "Our DFT code, r²SCAN DFPT permittivity and Born charges with their ground state (22 atoms, 40 k-points, 144-point k-mesh for the field's response in a reduced basis): 20 min on 16 vCPUs (AMD EPYC).", "phono3py and FourPhonon, phonon Boltzmann transport with three-phonon scattering and randomly sampled four-phonon processes, after a fit of force constants to given forces (22 atoms, 234 three-phonon q-points): 3.4 min on 16 vCPUs (Intel Xeon).", "Together these used 18 vCPU-hours."]}}